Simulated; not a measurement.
{"formula": "Ag2CrTe4", "space_group": "Imma", "property": "magnetic moments under pressure", "method": {"name": "r²SCAN+rVV10, from cells of slightly less and more volume with the shape and atoms relaxed, at 0 K", "program": "dft", "known_error": "In our tests of r²SCAN on three strongly magnetic metals, the net moment's fall with pressure was within 12% of the measured one in two of them, but three times too small in YFe₂, and in 29 crystals whose d ln m/d ln V was 1 or more, another meta-GGA found no magnetic order in half, and typically differed by a factor of two in the rest."}, "notes": ["The values leave out spin–orbit coupling.", "The remaining notes are on the crystal's structure and ground state.", "r²SCAN+rVV10 can give a metal moments that are too large, or that the real one lacks, and can choose the wrong order."], "structure": {"cell": {"a": 7.98, "b": 8.409, "c": 11.462}, "sites": [["Ag", "4a", 0, 0, 0], ["Ag", "4e", 0, 0.25, 0.6349], ["Cr", "4c", 0.25, 0.25, 0.25], ["Te", "8h", 0, 0.0321, 0.2496], ["Te", "8i", 0.2353, 0.25, 0.0151]], "relaxed_in": "r²SCAN+rVV10", "starting_structure": "a calculated one from the Alexandria database"}, "values": {"log_moment_slope_with_log_volume": 0.97, "hydrostatic_bulk_modulus_GPa": 55.0}, "ground_state": {"method": "r²SCAN+rVV10", "program": "dft", "energy_above_hull_meV_per_atom": 80, "magnetic_order": "antiferromagnetic"}, "notes_on_the_results": {"notes": ["With 2% less and more volume (steps of 0.02 in ln V), and the shape and atoms relaxed, in the same magnetic order, the pressure changes by +1.15 and −1.05 GPa, which is a bulk modulus of 55.0 GPa. Each 1% of volume changes a by 0.36%, b by 0.14% and c by 0.51%.", "The integral of the spin density's size, which is 0.58 μB per atom, changes by −1.87% when squeezed and by +2.01% when stretched, so d ln m/d ln V is 0.97."]}, "run_times": {"this_property": ["r²SCAN+rVV10 relaxation in a fixed cell, 8 runs (28 atoms, 120 k-points, spin-polarised): from 2.0 min (3 steps) to 4.6 min (4 steps) on 16 vCPUs (Intel Xeon), summing to 26 min."]}}